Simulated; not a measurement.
{"formula": "C12H20F2GeN2O2", "space_group": "C2/c", "property": "refractive index and optical absorption", "method": {"name": "r²SCAN+rVV10 by independent particles, moved to HSE06's gap, without excitons, local fields, phonons or spin–orbit coupling", "program": "dft", "known_error": "In our tests on three crystals of molecules or rare-gas atoms the refractive index was 6 to 9% too high, partly because their relaxed cells are denser than the measured ones."}, "notes": ["Local fields, which are strong in a molecule or a molecular ion, would lower the index most along its bonds, and can halve the birefringence, though they hardly changed a carbonate's.", "The onsets rest on HSE06's gap, which is too narrow in such crystals, and leave out excitons, which lower a real edge and so take back much of that error, or reverse it. In our two tests, that gap lay 0.3 and 0.4 eV above the measured edge of absorption.", "Coordinates of k are in the reciprocal axes of the conventional cell.", "The remaining notes are on the crystal's structure and ground state.", "In a crystal of molecules, the gap in r²SCAN+rVV10 was typically 35 to 45% narrower than by G₀W₀ in our tests."], "values": {"refractive_index_at_long_wavelengths": 1.63, "electronic_permittivity": 2.66, "refractive_index_at_589_nm": 1.65, "refractive_index_at_589_nm_by_polarisation": {"perpendicular to the bc plane": 1.59, "along b": 1.63, "along c": 1.72}, "birefringence_at_long_wavelengths": 0.121, "birefringence_at_589_nm": 0.132, "abbe_number": 55, "onset_of_direct_absorption_at_1_per_μm_eV": 6.23, "onset_above_band_gap_eV": 0.01, "onset_of_direct_absorption_at_10_per_μm_eV": 6.38, "direct_absorption_at_589_nm_per_μm": 0, "efficiency_of_an_ideal_solar_cell_0.5_μm_thick_by_direct_absorption_percent": 0.0}, "structure": {"cell": {"a": 17.488, "b": 7.618, "c": 12.531, "beta": 130.08}, "sites": [["N", "8f", 0.1072, 0.2224, 0.488], ["H", "8f", 0.0092, 0.3773, 0.0608], ["H", "8f", 0.0569, 0.0926, 0.5794], ["H", "8f", 0.1025, 0.4943, 0.5099], ["H", "8f", 0.0987, 0.1794, 0.0009], ["H", "8f", 0.14, 0.1024, 0.8554], ["H", "8f", 0.1515, 0.2474, 0.6853], ["H", "8f", 0.2057, 0.0728, 0.2498], ["H", "8f", 0.2241, 0.2403, 0.0947], ["H", "8f", 0.222, 0.4503, 0.2784], ["H", "8f", 0.2543, 0.0065, 0.9978], ["Ge", "4e", 0, 0.4398, 0.25], ["C", "8f", 0.0535, 0.3875, 0.4401], ["C", "8f", 0.1272, 0.1478, 0.4122], ["C", "8f", 0.1277, 0.1423, 0.6105], ["C", "8f", 0.174, 0.1278, 0.0547], ["C", "8f", 0.1764, 0.0283, 0.9517], ["C", "8f", 0.2036, -0.0044, 0.6713], ["O", "8f", 0.1044, 0.2258, 0.3063], ["F", "8f", 0.0898, 0.3983, 0.7866]], "relaxed_in": "r²SCAN+rVV10", "starting_structure": "a measured one from the Crystallography Open Database"}, "ground_state": {"method": "r²SCAN+rVV10", "program": "dft", "energy_above_hull_meV_per_atom": 137, "magnetic_order": "none"}, "notes_on_the_results": {"notes": ["Every transition is moved up by 1.12 eV, which makes the least direct gap 6.22 eV, as in HSE06. That is also its band gap.", "The transition across r²SCAN+rVV10's least direct gap, at the zone-boundary point k = (0.5, 0.5, 0), is weak: its Kane energy 2|p|²/m is 0.13 eV, as a mean over polarisations. The first transition at that point whose mean Kane energy is 1 eV or more lies 0.25 eV higher.", "Some polarisation reaches 1 per μm at 6.22 eV, and at 6.82 eV all of them do, a spread of 0.60 eV. The first polarisation lies along b and the last nearly perpendicular to the bc plane, 90° apart.", "Up to 13 eV, the mean ε₂, smoothed by 0.1 eV, has peaks of 2.5 at 6.8 eV, 1.5 at 8.7 eV and 2.2 at 10.5 eV.", "The remaining notes are on the crystal's structure and ground state.", "Its volume ends 6% smaller than in the measured structure from which it began. The calculation leaves out thermal and zero-point expansion."]}, "run_times": {"this_property": ["HSE06 single point with band energies (78 atoms, 12 k-points, bands at 5 k-points): 93 s on 16 vCPUs (Intel Xeon).", "r²SCAN+rVV10 single point with independent-particle optics (78 atoms, 36 k-points, 287 bands, k·p interpolation between the k-points): 77 s on 16 vCPUs (Intel Xeon).", "r²SCAN+rVV10 single point with independent-particle optics (78 atoms, 36 k-points, 1 k-point for the optics, 118 empty bands): 23 s on 16 vCPUs (AMD EPYC).", "Together these used 51 vCPU-minutes."]}}